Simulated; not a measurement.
{"material": "amorphous Ge₅₀Si₁₁Sb₉S₃₀", "nominal_atomic_percent": {"Ge": 50.0, "S": 30.0, "Sb": 9.0, "Si": 11.0}, "how_its_cells_were_made": "A learned potential (a NEP) cooled 6 melts of about 100 atoms (starting temperature 1200 K) at 0.7 K/ps, under 0.3 GPa, and another, PET-MAD, annealed them. VASP, in r²SCAN+rVV10 without spin, then relaxed each glass's atoms and volume at 0 K. The melts were cooled under a load, which was chosen to bring six trial glasses near their measured densities. So fast a quench leaves more disorder than a real glass has, and the composition may really crystallise or unmix.", "cell": "Number 2 of 6. One cell's values scatter about the glass's.", "atoms_in_the_cell": {"Ge": 51, "S": 30, "Sb": 10, "Si": 11}, "structure": {"method": "A learned potential's quench, last relaxed in r²SCAN+rVV10 by our DFT code.", "cubic_cell_side_angstrom": 13.581, "positions_angstrom": {"Ge": [[9.53, 1.56, 5.77], [11.61, 1.86, 4.51], [8.51, 8.44, 2.21], [9.06, 3.02, 7.69], [9.57, 6.8, 8.04], [6.06, 6.52, 7.14], [12.38, 5.5, 0.76], [3.97, 6.05, 5.8], [8.58, 0.85, 1.92], [7.83, 4.24, 10.92], [6.67, 7.43, 3.52], [13.51, 10.99, 11.68], [6.67, 6.07, 0.45], [9.04, 6.85, 0.36], [7.09, 12.42, 7.13], [10.58, 4.66, 8.76], [5.78, 1.84, 12.82], [6.21, 10.58, 5.72], [7.84, 0.41, 13.17], [6.47, 5.1, 2.69], [3.86, 5.73, 10.62], [9.36, 12.79, 6.38], [4.78, 8.65, 2.55], [9.4, 0.43, 9.99], [5.75, 7.08, 9.55], [4.37, 12.54, 12.82], [3.07, 7.27, 3.74], [8.47, 3.68, 3.51], [6.14, 2.7, 5.45], [6.73, 11.69, 13.34], [5.6, 0.77, 6.93], [4.92, 1.88, 1.55], [0.88, 4.17, 1.48], [3.45, 9.45, 11.19], [8.12, 6.58, 10.08], [5.28, 1.59, 9.26], [7.69, 2.19, 9.52], [9.89, 9.15, 4.29], [7.57, 4.57, 6.46], [9.26, 12.14, 2.43], [10.9, 1.8, 2.1], [11.81, 4.25, 5.48], [10.18, 0.78, 12.35], [5.54, 9.56, 9.76], [6.53, 9.53, 12.09], [9.45, 3.22, 12.44], [3.83, 1.09, 11.43], [5.25, 8.07, 0.13], [4.25, 3.98, 2.73], [12.97, 8.52, 7.23], [10.43, 11.66, 4.5]], "S": [[3.88, 13.35, 5.75], [2.86, 10.84, 12.9], [3.33, 0.11, 1.31], [11.44, 7.95, 9.05], [0.01, 5.1, 4.14], [8.72, 10.06, 8.78], [1.87, 3.02, 13.27], [1.31, 9.59, 9.99], [0.77, 5.79, 10.94], [1.17, 8.44, 4.19], [11.53, 7.7, 5.23], [2.41, 5.97, 7.48], [1.24, 11.51, 7.04], [0.51, 12.87, 10.34], [4.16, 9.84, 6.43], [2.38, 2.8, 6.06], [11.93, 10.62, 7.35], [9.07, 5.41, 4.92], [12.63, 2.74, 11.02], [12.75, 4.63, 8.0], [0.13, 13.45, 0.2], [1.82, 2.81, 9.34], [2.77, 5.6, 1.94], [12.47, 7.51, 1.82], [3.67, 12.17, 9.07], [0.96, 2.25, 2.73], [11.01, 11.66, 0.99], [3.35, 7.48, 12.44], [4.86, 3.81, 8.55], [11.22, 11.02, 10.88]], "Sb": [[11.12, 0.41, 7.92], [7.63, 8.32, 5.83], [5.65, 4.44, 12.27], [5.41, 11.22, 3.22], [12.8, 12.96, 4.25], [6.43, 0.85, 3.48], [12.14, 6.52, 11.86], [8.97, 8.43, 11.82], [10.07, 4.24, 1.24], [7.54, 12.09, 9.73]], "Si": [[1.54, 1.31, 0.9], [2.83, 3.9, 7.83], [11.09, 4.24, 11.08], [7.51, 10.65, 1.84], [3.36, 11.72, 6.98], [10.84, 10.06, 9.08], [4.02, 3.75, 5.06], [1.61, 11.59, 9.15], [0.19, 4.06, 9.83], [12.15, 13.33, 1.71], [13.1, 7.13, 3.81]]}}, "density": {"method": "The volume that VASP's r²SCAN+rVV10 gave after the learned potential's quench.", "known_error": "It was about 4% under the measured density in 32 chalcogenide glasses and films.", "g_per_cm3": 4.11}, "thermal_conductivity": {"method": "Calculated by the harmonic theory of Allen and Feldman, in r²SCAN+rVV10 without spin, by our plane-wave PAW DFT code. That relaxed the cell's atoms again at its volume, to 0.003 eV/Å, and found its force constants by perturbation theory, at 300 eV and Γ. They were interpolated to 4×4×4 wavevectors. The long-ranged forces of the Born charges are left out in this cell, where the filled and empty levels at that k-point, which may be a defect's, lie within 0.5 eV, and the levels there are smeared by 0.05 eV. A mode's diffusivity sums its couplings to the others by the heat flux, and we gave that sum's delta function a Gaussian's standard deviation of 0.58 meV, which is four spacings of the lower half of the modes. The modes have Bose–Einstein statistics, and the structure is frozen at every temperature. Anharmonicity, the long free paths of sound waves, any electrons' heat and a film's interfaces are left out.", "known_error": "It usually reads low, and it failed its check on changes. For about 35 chalcogenide glasses and films at room temperature, it gave a median of about 0.75 of the measured value, and 0.6 to 1.15 for eight in ten. Most bulk selenides read about 0.7, as did Ge₂Sb₂Te₅, the best-measured film, while one laboratory's films and two Te-rich glasses mostly read high. It followed the changes among bulk Ge–Ga–Se glasses, but among like tellurides it did worse than assuming none. Other temperatures are unchecked, and many such glasses soften or crystallise below 600 K.", "at_300_k_w_per_m_k": 0.218, "along_x_y_and_z_at_300_k_w_per_m_k": [0.21, 0.215, 0.228], "by_temperature_w_per_m_k": {"100 K": 0.185, "150 K": 0.204, "200 K": 0.212, "250 K": 0.216, "300 K": 0.218, "400 K": 0.22, "500 K": 0.221, "600 K": 0.222}}, "run_times": ["r²SCAN+rVV10 relaxation, perturbation theory and Allen–Feldman sums in our DFT code (102 atoms): 590 s on 16 vCPUs (AMD EPYC)."]}